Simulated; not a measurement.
{"formula": "Sc7C2Bi3", "space_group": "Cmmm", "property": "orbital make-up of the electronic states", "method": {"name": "r²SCAN, with Löwdin's projections of the states", "program": "our DFT code", "known_error": "In our tests on 61 crystals, our DFT code and VASP agreed within 0.05 eV on a centre and 1 point on a share nine times in ten, but another choice of orbitals often changes a share by 10 to 60% of itself, and typically moves a centre by 0.1 eV, or by 0.3 for an early metal's d and 0.7 for a metal's p."}, "notes": ["Our DFT code projects the states on free atoms' orbitals, made orthogonal by Löwdin's method, and our own script averages over energy, so counts and shares are approximate.", "A shell's centre is the mean energy of the middle 80% of its filled states, over all its element's atoms, and its marks are the means around their 10% and 90% points. Its count includes its share of the bonds, so a formally empty shell has one too.", "Energies are from the Fermi level, and states are counted down to −17 eV. A shell may have gaps between its marks, so its centre is a mean and needn't be a level. Weight in a distant band can pull a mark far out, and the centre too.", "Densities of states are of both spins, and are converged to about 5%, except beside narrow peaks and in dips. Those at the Fermi level are averaged over about 0.1 eV, so beside a steep edge they take in its tail.", "The rest of the states lies in shells that aren't named, such as most elements' outer s, or in no orbital, as between the atoms. Most metals' empty p shells aren't projected on, so their neighbours' counts and shares take in part of that weight.", "The d shell of Sc is wide enough to take in part of the neighbours' states, so its weight in the filled states and at the Fermi level can be too high.", "These states are calculated without spin–orbit coupling, which would split Bi 6p.", "The remaining notes are on the crystal's structure and ground state.", "r²SCAN can give a metal moments that are too large, or that the real one lacks, and can choose the wrong order."], "values": {"filled_shells": {"Sc 3d": {"electrons_per_atom": 1.9, "centre_eV": -2.42, "lower_mark_eV": null, "upper_mark_eV": -0.2}, "C 2p": {"electrons_per_atom": 3.5, "centre_eV": -3.08, "lower_mark_eV": -4.7, "upper_mark_eV": -2.0}, "Bi 6s": {"electrons_per_atom": 1.7, "centre_eV": -11.81, "lower_mark_eV": -12.4, "upper_mark_eV": -9.8}, "Bi 6p": {"electrons_per_atom": 3.9, "centre_eV": -3.51, "lower_mark_eV": -5.0, "upper_mark_eV": -1.9}}, "states_at_the_fermi_level_per_eV_per_atom": 0.46, "mean_states_per_eV_per_atom_in_ranges_from_the_fermi_level": {"−1.5 to 0 eV": 0.27, "−0.3 to 0 eV": 0.58, "0 to 0.3 eV": 0.54, "0 to 1.5 eV": 1.04}, "shares_at_the_fermi_level_percent": {"Sc 3d": 84, "Bi 6p": 5, "C 2p": 2, "Bi 6s": 1, "the rest": 8}, "states_at_the_fermi_level_per_eV_per_atom_of_its_element": {"Sc 3d": 0.66, "C 2p": 0.065, "Bi 6s": 0.022, "Bi 6p": 0.084}}, "structure": {"cell": {"a": 4.541, "b": 23.884, "c": 4.5}, "sites": [["Sc", "2a", 0, 0, 0], ["Sc", "4i", 0, 0.1938, 0], ["Sc", "4i", 0, 0.4048, 0], ["Sc", "4j", 0, 0.096, 0.5], ["C", "4i", 0, 0.0958, 0], ["Bi", "2c", 0.5, 0, 0.5], ["Bi", "4j", 0, 0.3126, 0.5]], "relaxed_in": "r²SCAN", "starting_structure": "a calculated one from the Alexandria database"}, "ground_state": {"method": "r²SCAN", "program": "our DFT code", "energy_above_hull_meV_per_atom": 47, "magnetic_order": "antiferromagnetic"}, "notes_on_the_results": {"notes": ["Part of Sc 3d lies far down, among the s bands, which pull its lower mark down to −7.0 eV, so that isn't given as a value.", "Within 1.5 eV of the Fermi level the density of states, per eV and atom and averaged over about 0.1 eV, is highest (1.66) at +0.90 eV. Within 1.5 eV of the Fermi level it is lowest (0.043) at −0.95 eV."]}, "run_times": {"this_property": ["Our DFT code, r²SCAN single point with density of states (24 atoms, 192 k-points, 675-point k-mesh for the density of states, spin-polarised): 2.9 min on 16 vCPUs (AMD EPYC)."]}}